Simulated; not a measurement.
{"formula": "Hg2As3Br", "space_group": "C2/c", "property": "point defect", "of": {"defect": "Hg vacancy"}, "method": {"name": "r²SCAN+rVV10 supercell at one k-point, searched from several starting structures in PBEsol, corrected for its size, and set against HSE06's band edges", "program": "VASP 6.6.1, with our DFT code for the band edges and the permittivity, and pydefect 0.10.1 for the correction"}, "notes": ["Charges from +2 to −2 were calculated, in a supercell of 48 atoms whose images lie 10.6 Å apart. There, at one mean-value k-point, away from Γ, VASP relaxed 14 defect structures with PBEsol, and then, with r²SCAN+rVV10, the best at each charge that the defect held. A relaxation stops, often at its first step in the second functional, once it is predicted to gain under 4 meV more in the first or 8 meV in the second, and that gain is counted. One that runs out of steps may have up to 50 meV left. The size correction (after Kumagai and Oba) uses a static permittivity of 18 to 21 by axis.", "The remaining notes are on the crystal's structure and ground state.", "Without spin–orbit coupling, a narrow gap in r²SCAN+rVV10 of a compound of Sb, Te, Hg or Tl can be too wide as well as too narrow."], "caution": "Some of these results are doubtful; see the notes after them.", "structure": {"cell": {"a": 8.121, "b": 9.32, "c": 8.171, "beta": 99.25}, "sites": [["Hg", "8f", 0.2213, 0.1321, 0.1538], ["As", "4e", 0, 0.295, 0.25], ["As", "8f", 0.1292, 0.4387, 0.4855], ["Br", "4e", 0, 0.8653, 0.25]], "relaxed_in": "r²SCAN+rVV10", "starting_structure": "a calculated one from the Materials Project"}, "values": {"stable_charges": null, "transition_levels": null, "formation_energy_with_fermi_level_at_valence_band_top_eV": null, "formation_energy_with_fermi_level_in_mid_gap_eV": null}, "ground_state": {"method": "r²SCAN+rVV10", "program": "our DFT code", "energy_above_hull_meV_per_atom": 0, "magnetic_order": "none"}, "notes_on_the_results": {"notes": ["The band edges are HSE06's, by our DFT code, 1.5 eV apart. Aligned by the mean electrostatic potential, HSE06's valence-band top lies 0.14 eV below r²SCAN+rVV10's, and its conduction-band bottom 0.16 eV above r²SCAN+rVV10's, whose gap is 1.16 eV with the supercell's settings. These values leave out spin–orbit coupling, which hardly changes the ground state's gap. Unless it is said below, a deep level stays put while those edges move, so its depth changes by that edge's shift.", "The defect's levels aren't settled, since at a charge of +2 the whole cell rearranged. Started from the same rearrangement, the perfect supercell gains nothing that matters in PBEsol, so the rearrangement is the defect's own, and reaches too far for this cell.", "The study goes on without counting those runs of the defect, so none of the numbers below is settled. That leaves no calculated state at a charge of +2, though one there may be stable. It may lie far lower, so any formation energy below may be far too high, and any charge beyond those that were calculated is a guess. As the Fermi level rises through the gap, the defect's charge goes from 0 to −2. (0/−2) isn't settled: at a charge of −1, its hole might trap itself in so polar a crystal, and no distortion that would trap it was calculated. Whatever that state's energy, the charges 0 and −2 cross 0.65 eV above the valence-band top and 0.82 eV below the conduction-band bottom. The charge of 0 may not be stable at all, since the state at a charge of −1 may lie lower.", "At a charge of 0, its 3 nearest As (at first 2.54 to 3.07 Å away) move by up to 0.5 Å outwards and 0.4 Å inwards, and one As and one Br have formed a bond of 2.49 Å. At a charge of −2, its 3 nearest As (at first 2.54 to 3.07 Å away) move by 0.1 to 0.4 Å inwards.", "Formation energy, not settled: 1.33 eV with the Fermi level in mid-gap (1.50 eV at the valence-band top and −0.13 eV at the conduction-band bottom), under the conditions of growth that favour the defect most, with a chemical potential, counted from the element at 0 K, of −0.09 eV for Hg, in equilibrium with elemental As and Br₂ gas at 1000 K and 1 bar. Under the conditions that favour it least, it costs 0.09 eV more. Where the energy is below zero, the defect would form until it had moved the Fermi level.", "At a charge of +2 at least one starting structure didn't settle, or rearranged the whole cell, and is left out.", "These further numbers aren't settled. A state at a charge of −1 isn't counted, since a carrier might trap itself more deeply. If it is counted, then by r²SCAN+rVV10's own states, at 0, −1 and −2, (0/−1) lies 0.53 eV above the valence-band top, and (−1/−2) lies 0.71 eV below the conduction-band bottom. The formation energy in mid-gap is then 1.31 eV, under the conditions of growth that favour the defect most.", "The remaining notes are on the crystal's structure and ground state.", "Learned potentials relaxed some other structures of this formula and put them higher, and DFT didn't calculate them, so one may still be lower."], "on_the_method": {"known_error": "This sort of defect wasn't checked systematically, but donors' levels deeper than 0.1 eV were 0.4 eV from measured ones on average, and anion vacancies' 0.6 eV; formation energies were 0.5 eV off for Schottky and Frenkel pairs, nearly all in halides, and a like calculation of neutral oxygen vacancies was 0.8 eV off."}}, "run_times": {"this_property": ["Our DFT code, r²SCAN single point, 2 runs (12 atoms): 11 s (32 k-points) and 27 s (147 k-points) on 4 vCPUs (AMD EPYC).", "Our DFT code, r²SCAN single point with band energies, 3 runs (12 atoms, 32 k-points): from 8 s (bands at 55 k-points) to 11 s (bands at 72 k-points) on 16 vCPUs (AMD EPYC), summing to 28 s.", "Our DFT code, HSE06 single point with band energies (12 atoms, 63 k-points, bands at 8 k-points): 3.6 min on 16 vCPUs (AMD EPYC).", "Our DFT code, r²SCAN single point with band energies (12 atoms, 75 k-points, bands at 4 k-points): 18 s on 4 vCPUs (Intel Xeon).", "Our DFT code, r²SCAN DFPT Γ-point phonons, permittivity and Born charges with their ground state (12 atoms, 75 k-points, further k-points of its own for the field's response): 3.1 min on 16 vCPUs (Intel Xeon).", "pydefect, finite-size charge corrections, 13 runs: 1 to 3 s each on 4 vCPUs (AMD EPYC), summing to 25 s.", "Its runs, timed or not, include those on the perfect crystal, and any on an element, but not those behind its hull of competing phases."]}}